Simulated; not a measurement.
{"material": "A free film of monoclinic (P2₁/c) ZrO2 with (001) faces, 4 layers of cations thick, with its lattice free, bare", "series": ["A free film of monoclinic (P2₁/c) ZrO2 with (001) faces, 4 layers of cations thick, bare. What changes is the strain.", "A free film of monoclinic (P2₁/c) ZrO2 with (001) faces, with its lattice free, bare. What changes is the thickness.", "A free film of a compound in the phase monoclinic (P2₁/c) with (001) faces, 4 layers of cations thick, with its lattice free, bare. What changes is the compound.", "A free film of ZrO2 with faces that come from the fluorite cube's {100}, 4 layers of cations thick, with its lattice free, bare. What changes is the phase and its face."], "method": "Plane-wave PAW DFT in VASP 6.6.1, with static nuclei and a 600 eV cutoff, on a neutral periodic film of Zr8O16 with 14 Å of vacuum and a dipole correction. It was cut from the crystal's r²SCAN+rVV10 structure (indexed on a cell of 5.130, 5.234 and 5.291 Å at 90.0°, 99.1° and 90.0°), with a face of 5.130 × 5.234 Å at 90.0°. Energies are on a 2×2 k-mesh that is shifted off Γ. Levels are on a 2×2 one with Γ, which can miss a band's edge, and so are HSE06's energies, as differences from r²SCAN+rVV10's. One-shot HSE06 is HSE06's energy and levels on r²SCAN+rVV10's orbitals, without self-consistency. There is no vibrational energy, substrate or electrode. It began as the film that was found at that lattice with the help of the learned potential PET-MAD, whose search is in its own record, and r²SCAN+rVV10 then relaxed its atoms and its face's cell, with steps from PET-MAD. Areas are those before that, and its bonds are compared with the crystal's with that strain undone. Every atom was free, with no symmetry. The other functionals' values are single points on that structure and on its crystal's. By our own marks, a film keeps its phase if at most a twentieth of its middle layers' bonds break, as few are new, and as vectors they lie within 0.42 Å of the crystal's on average. A bond that moves by over 1.2 Å counts as broken.", "known_errors": ["r²SCAN+rVV10's bare surface energies, as means over Wulff shapes, against 17 measured on oxides, nearly all by calorimetry on powders: 28% off on average (our mark is 25%), and 7 are too large in size; the changes between them are 79% off (mark 50%), and 37 of 49 go the right way. This missed our marks. The measurements disagree too: monoclinic ZrO2 has 3.45 J/m² by its heat of solution (Radha et al., 2009), and 1.93 by that of adsorbing water (Drazin and Castro, 2015).", "r²SCAN+rVV10's shifts of the outer atoms, against 18 from diffraction on TiO2, Al2O3, MgO and ZnO: 64% off on average (our mark is 40%), and 12 are too large in size; 16 of 18 have the right sign. This missed our marks.", "The crystals' ionisation energies in HSE06, one-shot or self-consistent, against 9 from photoemission on oxides and GaN: 7% off on average (our mark is 10%), and 3 are too large in size; the changes between them are 71% off (mark 50%), and 24 of 27 go the right way. This missed our marks.", "A search with twice the effort, from another seed, found a lower form, by over 0.02 J/m², in 0 of 40 bare films that keep their phase. The largest gain was 0.00 J/m², or 0% of their mean surface energy.", "The records give the forms so found, but a film with no such start may have missed as much.", "In PBEsol, Quantum ESPRESSO's energies for each area differ from VASP's by 1.1% on average, in 82 of our bare films.", "On average over the 319 of our bare ZrO2 films that had both, one-shot HSE06 differs from self-consistent HSE06 by 0.2% in the energy for each area, +0.05 eV (+0.6%) in the ionisation energy and +0.12 eV (+2.4%) in the gap."], "doubts": ["Some of these results are doubtful; see the notes after them."], "thickness_at_the_crystal's_density_nm": 1.04, "r²SCAN+rVV10_phase": "Of the 42 bonds that its middle has as cut, it has broken 4, and it has made 4 new. As vectors they lie 0.62 Å from the crystal's. The coordination there is 6.2. So it has left its phase, as it was cut. Of the compound's crystals that we calculated, each turned and strained to fit, the nearest to its middle is tetragonal (P4₂/nmc), with the atoms a root-mean-square 0.22 Å off, and the next is cubic P-43m (the rhombohedral R3m phase before any strain), at 0.32 Å. That is no close fit.", "energies": {"about": "The film's energy over that of its crystal, for the area of its two faces, so it's their mean.", "excess_energy_J_per_m2": {"r²SCAN+rVV10": 1.23, "r²SCAN": 1.011, "PBEsol": 0.949, "LDA": 1.187, "one-shot HSE06": 0.875, "HSE06": 0.877, "spread_as_percent_of_the_main_value": 29}, "the_compound's_usual_phase": "monoclinic (P2₁/c)", "the_film's_energy_over_that_phase's_crystal_meV_per_cation": {"r²SCAN+rVV10": 515.2, "r²SCAN": 423.7, "PBEsol": 397.5, "LDA": 497.3, "one-shot HSE06": 366.6, "HSE06": 367.4}}, "r²SCAN+rVV10_stress": {"principal_strains_percent": [6.33, -8.23], "energy_gained_by_freeing_the_lattice_meV_per_cation": 235.2}, "levels_eV": {"the_top's_vacuum_over_the_bottom's": {"r²SCAN+rVV10": 0.0, "r²SCAN": 0.0, "PBEsol": 0.0, "LDA": 0.0, "HSE06": 0.0}, "about_the_edges": "Against the vacuum beside each face. The film's own edges are its last filled and first empty levels, wherever in the film they lie.", "the_film's_own_edges": {"r²SCAN+rVV10": {"top": {"ionisation_energy": 8.36, "electron_affinity": 3.65}, "bottom": {"ionisation_energy": 8.36, "electron_affinity": 3.65}, "gap": 4.71}, "one-shot HSE06": {"top": {"ionisation_energy": 9.14, "electron_affinity": 3.18}, "bottom": {"ionisation_energy": 9.14, "electron_affinity": 3.18}, "gap": 5.97}, "HSE06": {"top": {"ionisation_energy": 9.13, "electron_affinity": 3.28}, "bottom": {"ionisation_energy": 9.13, "electron_affinity": 3.28}, "gap": 5.85}}}, "r²SCAN+rVV10_structure": {"about": "Coordinations are Hoppe's effective ones, with their weighted bond lengths. An anion's charge is Bader's, with its hydrogens'. A face's anions are those down to 1.2 Å under its outer layer of cations.", "space_group_within_0.05_A": "P2_1/m", "its_cut_leaves_two_like_faces": true, "the_crystal": {"coordination": 6.7, "bond_A": 2.143, "bader_charge_e": 2.67, "anions": ["4 O on 3 cations at 2.10 Å, -1.31 e", "4 O on 4 cations at 2.21 Å, -1.36 e"]}, "layers_of_cations_from_the_top": {"coordination": [5.1, 6.2, 6.2, 5.1], "bond_A": [2.073, 2.117, 2.117, 2.073], "bader_charge_e": [2.62, 2.65, 2.65, 2.62]}, "spacings_between_them_A": [2.442, 2.886, 2.442], "their_changes_from_the_crystal's_percent": [-6.5, 10.5, -6.5], "each_face's_anions_and_any_foreign_ones_inside": {"top": ["2 O on 2 cations at 1.98 Å, -1.24 e", "2 O on 4 cations at 2.23 Å, -1.38 e"], "bottom": ["2 O on 2 cations at 1.98 Å, -1.24 e", "2 O on 4 cations at 2.23 Å, -1.38 e"]}, "cell_A": [[5.132, -0.37, 0.0], [-0.377, 5.132, 0.0], [0.0, 0.0, 23.9]], "fractional_positions": {"O": "0.1007 0.3297 0.7062; 0.6007 0.8297 0.7062; 0.6009 0.3296 0.6293; 0.1009 0.8296 0.6293; 0.6034 0.8272 0.5944; 0.1034 0.3272 0.5944; 0.1613 0.7694 0.5179; 0.6613 0.2694 0.5179; 0.7009 0.7299 0.4821; 0.2009 0.2299 0.4821; 0.2589 0.6721 0.4056; 0.7588 0.1721 0.4056; 0.2614 0.1697 0.3707; 0.7614 0.6697 0.3707; 0.7616 0.1697 0.2938; 0.2616 0.6697 0.2938", "Zr": "0.8507 0.0796 0.6626; 0.3507 0.5796 0.6626; 0.3485 0.0822 0.5604; 0.8485 0.5822 0.5604; 0.5138 0.4171 0.4396; 0.0138 0.9171 0.4396; 0.0117 0.4197 0.3375; 0.5117 0.9197 0.3374"}}, "notes_on_the_results": {"doubts": ["This film has left the phase that it was cut from, so its values are those of what it became, and its energy for each area isn't that phase's surface energy. "]}, "run_times": ["a crystal's r²SCAN+rVV10 relaxation in VASP, with steps from PET-MAD, 10 runs (12 to 24 atoms): 274 to 1,537 s each on 16 vCPUs (AMD EPYC, Intel Xeon).", "a search of the faces with the learned potential PET-MAD, 2 runs (24 atoms): 89 to 243 s each on 16 vCPUs (AMD EPYC, Intel Xeon).", "a film's r²SCAN+rVV10 relaxation in VASP, with steps from PET-MAD, 2 runs (24 atoms): 290 to 1,571 s each on 16 vCPUs (AMD EPYC, Intel Xeon).", "relaxations with the learned potential PET-MAD (24 atoms): 30 s on 8 vCPUs (AMD EPYC).", "a film's single points in VASP, in r²SCAN+rVV10, r²SCAN, PBEsol and the LDA, with Bader's charges by critic2 (24 atoms): 214 s on 16 vCPUs (Intel Xeon).", "a film's one-shot HSE06 single point in VASP, after one in r²SCAN+rVV10 (24 atoms): 173 s on 16 vCPUs (AMD EPYC).", "a film's HSE06 single point in VASP, after one in r²SCAN+rVV10 (24 atoms): 1,128 s on 16 vCPUs (Intel Xeon).", "a crystal's single points in VASP, in r²SCAN+rVV10, r²SCAN, PBEsol and the LDA, with Bader's charges by critic2 (12 atoms): 157 s on 8 vCPUs (Intel Xeon).", "a crystal's one-shot HSE06 single point in VASP, after one in r²SCAN+rVV10, 2 runs (12 atoms): 108 to 197 s each on 8 vCPUs (AMD EPYC, Intel Xeon).", "a crystal's HSE06 single point in VASP, after one in r²SCAN+rVV10 (12 atoms): 645 s on 16 vCPUs (Intel Xeon).", "a crystal's single points in VASP, in r²SCAN+rVV10, r²SCAN, PBEsol and the LDA, with Bader's charges by critic2 (12 atoms): 179 s on 16 vCPUs (AMD EPYC).", "a crystal's HSE06 single point in VASP, after one in r²SCAN+rVV10 (12 atoms): 1,148 s on 32 vCPUs (AMD EPYC).", "a crystal's r²SCAN+rVV10 relaxation in VASP, with steps from PET-MAD, 2 runs (12 atoms): 330 to 446 s each on 8 vCPUs (Intel Xeon)."]}